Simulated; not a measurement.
{"film": "amorphous Ga₂O₃", "defect": "one H in an oxygen vacancy", "method": "Plane-wave PAW DFT in VASP 6.6.1, with the potentials In_d, Ga_d_GW, Zn, O and H, at 450 eV, in a periodic amorphous cell of about 72 metal atoms, made self-consistent at the one k-point (¼, ¼, ¼). Each run begins with a rough one in PBEsol, which in a charged cell gives a BRMIX warning, as it starts from neutral atoms. Every run is a single point at a structure that r²SCAN relaxed in our DFT code, in a cell that a learned potential had quenched. A defect's structure is a minimum from a search about one site. It needn't be the lowest there, nor its charge the stable one. The cell has one defect for about 100 O, and a uniform background cancels any charge. Its O are matched to the perfect film's by the least movement, which also names any vacant site, and a distance from the defect is from the nearest of that site and its H. r²SCAN and LAK are meta-GGAs, and HSE06 is a screened hybrid. A shift is a core electron's binding energy, as XPS sees it, less its element's mean in the perfect cell. An initial-state shift has no hole, and is that of the depth of r²SCAN's 1s level, for the metals too. A shift with the hole comes from the cost in total energy of taking an electron from one atom's O 1s, In 3d, Ga 2p or Zn 2p shell and out of the cell, while the valence electrons relax, without spin, and the atoms and the other core electrons are held. That cost less the 1s level's depth is set against its mean over eight O, or two atoms of that metal, drawn at random from the perfect cell, and the difference is added to the initial-state shift. A defect's cell is aligned with the perfect one on the levels of the half of the atoms that lie furthest from the defect. The atoms described are any hydroxyl's O, the nearest metal to any H on metal and, where electrons are trapped, the nearby metal or pair of metals whose spheres gain most s electrons in r²SCAN. Beside an H, those must also match the metals that hold the electrons in our DFT code. If that leaves no O or no metal, the most changed one is added, which is that within 4 Å whose 1s level the defect moves most, up or down. In, Ga and Zn count as bonded to O within 2.65, 2.35 and 2.5 Å, and to H within 2.45, 2.2 and 2.25, and H to O within 1.3.", "film's_making": "The film is modelled by 8 cubic, periodic and stoichiometric cells of 180 atoms, with no surface and no hydrogen of their own. A learned potential cooled each from a melt, at 10 K/ps from 1,900 to 700 K, at no pressure. r²SCAN relaxed the cells to zero pressure, though a cube keeps a shear stress of about 1 GPa, and aged them: it put a vacancy (neutral, and +2) or a proton at each O, or a hydride beside each metal atom, relaxed, undid that and relaxed again, and kept any form that was over 0.04 eV lower with no O–O or metal–metal bond. A wider search can still find lower ones. A sputtered or ALD film isn't made so, and its structure may differ.", "known_errors": "An initial-state shift can have the wrong sign beside a defect: in our first 450 or so defects, r²SCAN's hole added 0.4 to 1.0 eV at a hydroxyl, and took 0.3 to 1.0 eV from a metal with trapped electrons, 0.2 ± 0.1 from a hydride's metal and 0.1 ± 0.2 from an O beside a vacancy. Beside a charged defect that was alone, with no free carriers, the shifts would be roughly 0.2 eV higher for each positive charge and lower for each negative one, which can be 100% of them, and that isn't added. The few drawn atoms leave the zero of the shifts with a hole unsure by about 0.04 eV, or 8% of a shift of 0.5 eV. In five defects' cells, a cutoff of 600 eV or four k-points moved r²SCAN's shifts by at most 0.01 eV, or 2% of their mean size. Between gases, such shifts were within about 5% of those of PySCF with all electrons, though each metal had only two or three gases. No larger cell was tried, and no second code has repeated a film.", "lab_check": "Against hydroxyls' measured O 1s shifts in eight crystalline hydroxides and oxyhydroxides, r²SCAN's were 14% (0.16 eV) off on average, mostly too small, which passes our bar of 25%. LAK's and HSE06's were 12% off. In amorphous InGaZnO₄, ZnGa₂O₄ and ZnAl₂O₄, seven separations of O 1s from a metal's line, less the same in that metal's own oxide, were 92% (0.23 eV) off in r²SCAN, which misses that bar, though the sources themselves scatter by 0.1 to 0.3 eV. The shifts of metal–metal bonds in GaSe and InSe had the right sign and were 33% too small, but are too few for a test. No shift at a vacancy or a hydride was checked.", "series": "XPS shifts: single H atoms in oxygen vacancies in amorphous Ga₂O₃", "cell": {"name": "cell 6, site 126", "atoms_with_no_defect": "Ga72 O108", "side_Å": 12.91, "film's_density_g/cm³": 5.26}, "charge": "−1", "hydrogen_is": "H on metal", "metals_about_the_vacant_site_in_the_perfect_film": "Ga3", "atoms_within_4_Å_of_the_defect_or_described_below,_by_their_numbers_in_this_cell,_xyz_in_Å": "the vacant site: -1.58 -0.43 -0.63; H 179: 0.00 0.00 0.00; Ga 49: -1.70 -0.94 0.70; Ga 45: -0.15 0.93 -1.25; Ga 52: -1.98 -1.65 -1.67; O 118: -0.77 -0.54 -2.56; O 136: -1.11 0.33 2.05; O 123: 1.81 0.88 -1.42; O 122: -1.10 2.30 0.02; O 168: -3.89 -1.63 -1.65; Ga 1: 2.65 0.91 0.26; O 78: -3.62 -0.81 1.30; O 131: 2.73 -1.05 0.56; O 133: -1.02 -2.58 1.39; O 124: -1.06 -3.32 -1.50; Ga 60: -4.65 -0.69 -0.22; Ga 28: -1.63 2.11 1.76; O 138: 1.69 -2.15 -1.73; O 148: -4.52 1.02 -0.95; O 163: -0.58 1.98 -2.68; O 107: 2.48 0.87 2.15; Ga 41: 2.39 -0.57 -2.40; O 140: 2.16 2.75 0.56; Ga 30: -1.55 -4.01 0.26; Ga 22: -0.78 0.05 -4.29; Ga 13: 2.70 -2.65 -0.25; O 151: -2.39 -2.68 -3.76; Ga 15: 3.04 -0.95 2.42; O 103: -3.48 -3.85 0.20", "about_this_form": ["Its H is bonded as at charge +1, and metals nearby trap the two further electrons. Except in Ga-rich films with no In, such forms nearly always lie over their site's form at +1 in HSE06, even with the Fermi level at the conduction edge."], "atoms": [{"line": "O 1s of atom 151", "is": "the most changed O within 4 Å", "neighbours_(and_how_many_O_each_metal_has)": "Ga at 1.83 Å (4 O), Ga at 1.85 Å (4 O)", "from_the_defect_Å": 3.94, "in_the_perfect_film": "Ga at 1.86 Å (4 O), Ga at 1.88 Å (4 O), Ga at 2.02 Å (5 O)", "moved_from_there_Å": 0.07, "initial-state_shift_in_r²SCAN_eV": -0.38, "of_which_the_change_from_the_perfect_film_eV": -0.51, "shift_with_the_hole_eV": {"r²SCAN": -0.51, "LAK": -0.51, "HSE06": -0.52}}, {"line": "Ga 2p of atom 45", "is": "the nearest metal to an H on metal", "neighbours": "O at 1.82, 1.97, 2.06 and 2.09 Å; H at 1.57 Å; nearest metal Ga at 3.12 Å", "from_the_defect_Å": 1.57, "in_the_perfect_film": "O at 1.82, 1.86, 1.92, 2.02 and 2.15 Å; nearest metal Ga at 3.06 Å", "moved_from_there_Å": 0.34, "initial-state_shift_in_r²SCAN_eV": -0.41, "of_which_the_change_from_the_perfect_film_eV": -0.13, "shift_with_the_hole_eV": {"r²SCAN": -0.63, "LAK": -0.64, "HSE06": -0.66}}, {"line": "Ga 2p of atom 49", "is": "a metal with a share of the trapped electrons", "neighbours": "O at 1.90, 1.94 and 2.01 Å; H at 2.07 Å; nearest metal Ga at 2.49 Å", "from_the_defect_Å": 1.44, "in_the_perfect_film": "O at 1.79, 1.82, 1.85 and 1.89 Å; nearest metal Ga at 3.03 Å", "moved_from_there_Å": 0.4, "s_electrons_gained_in_r²SCAN": 0.12, "initial-state_shift_in_r²SCAN_eV": -0.36, "of_which_the_change_from_the_perfect_film_eV": -0.26, "shift_with_the_hole_eV": {"r²SCAN": -0.82, "LAK": -0.86, "HSE06": -0.85}}, {"line": "Ga 2p of atom 52", "is": "a metal with a share of the trapped electrons", "neighbours": "O at 1.87, 1.91 and 1.91 Å; nearest metal Ga at 2.49 Å", "from_the_defect_Å": 1.65, "in_the_perfect_film": "O at 1.86, 1.88, 1.90, 1.98 and 2.02 Å; nearest metal Ga at 3.05 Å", "moved_from_there_Å": 0.44, "s_electrons_gained_in_r²SCAN": 0.1, "initial-state_shift_in_r²SCAN_eV": -0.27, "of_which_the_change_from_the_perfect_film_eV": -0.13, "shift_with_the_hole_eV": {"r²SCAN": -0.69, "LAK": -0.73, "HSE06": -0.71}}], "other_atoms_within_4_Å": {"columns": "the atom (and its neighbours), its distance from the defect in Å, its initial-state shift in r²SCAN, and the change in that from the perfect film, in eV", "rows": ["O 118 (Ga3) 2.09 -0.29 0.27", "O 136 (Ga3) 2.36 -0.07 -0.42", "O 123 (Ga3) 2.46 -0.24 -0.46", "O 122 (Ga3) 2.55 -0.17 -0.22", "O 168 (Ga3) 2.79 0.05 -0.28", "Ga 1 (5 O) 2.81 -0.37 -0.23", "O 78 (Ga3) 2.83 -0.09 -0.47", "O 131 (Ga3) 2.98 -0.33 -0.04", "O 133 (Ga3) 3.01 -0.25 -0.32", "O 124 (Ga3) 3.06 0.13 -0.19", "Ga 60 (4 O) 3.11 0.14 -0.10", "Ga 28 (4 O) 3.20 -0.01 -0.22", "O 138 (Ga3) 3.23 0.05 -0.09", "O 148 (Ga3) 3.29 0.20 0.01", "O 163 (Ga2) 3.31 -0.92 -0.17", "O 107 (Ga3) 3.39 -0.81 -0.03", "Ga 41 (4 O) 3.43 -0.35 -0.16", "O 140 (Ga3) 3.54 -0.39 -0.09", "Ga 30 (5 O) 3.69 -0.16 -0.06", "Ga 22 (4 O) 3.77 0.12 0.20", "Ga 13 (4 O) 3.79 -0.17 -0.06", "Ga 15 (5 O) 4.00 -0.20 0.00", "O 103 (Ga3) 4.00 0.20 -0.18"]}, "initial-state_shifts_in_r²SCAN_of_the_cell's_107_O": {"mean_change_from_the_perfect_film_of_the_16_within_4_Å_eV": -0.2, "greatest_eV": {"here": 0.97, "at_the_same_sites_in_the_perfect_film": 1.18}, "number_over_+0.8_eV": {"here": 2, "at_the_same_sites_in_the_perfect_film": 2}}, "rough_addition_to_the_shifts_beside_the_defect_if_it_were_alone,_with_no_background_or_free_carriers,_as_a_point_charge_in_the_film's_calculated_static_permittivity_eV": -0.23, "mean_seconds_for_one_hole_on_16_vCPUs,_with_the_last_two_starting_from_r²SCAN's_orbitals": {"the start in PBEsol": 275, "r²SCAN": 355, "LAK": 344, "HSE06": 2444}, "run_times": ["r²SCAN ground state, with core levels and field gradients, in VASP, 2 runs (180 atoms): 633 to 647 s each on 16 vCPUs (AMD EPYC).", "single points with a core hole in r²SCAN, then LAK, then HSE06, in VASP, 4 runs (180 atoms): 2,533 to 4,458 s each on 16 vCPUs (AMD EPYC, Intel Xeon).", "LAK ground state, with core levels and field gradients, in VASP (180 atoms): 494 s on 16 vCPUs (AMD EPYC).", "HSE06 ground state, with core levels and field gradients, in VASP (180 atoms): 3,059 s on 16 vCPUs (AMD EPYC)."]}